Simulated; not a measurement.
{"formula": "PdCu3", "space_group": "Pm-3m", "property": "surface energy and work function", "of": {"face": "(1 1 1)", "termination": "PdCu3, with PdCu3 at 2.12 Å beneath it as cut"}, "method": {"name": "r²SCAN on a slab", "program": "dft", "known_error": "In our r²SCAN tests, work functions were 0.2 eV too low on average and up to 0.7 (37 faces of 16 crystals), and five elements' mean surface energies within 21% of measurement; compounds' are untested."}, "notes": ["The surface stress is rough: in our test on one face of a metal, it went from 0.8 to 1.9 N/m with the mesh and the thickness.", "The cut breaks 25.7 Cu–Cu (2.60 Å) and 25.7 Pd–Cu (2.60 Å) bonds per nm², for the two new faces together.", "The slab is bare and stoichiometric. A learned potential (PET-OMat) chose its cut and starting positions, from which r²SCAN relaxed it. A reconstruction may have been missed, and no other thickness was tried."], "values": {"surface_energy_J_per_m2": 1.51, "work_function_eV": 4.78, "tensile_surface_stress_averaged_over_directions_N_per_m": 1.7, "outer_atoms_move_out_from_slab_middle_A": {"Cu": -0.05, "Pd": 0.01}}, "structure": {"cell": {"a": 3.673}, "sites": [["Pd", "1a", 0, 0, 0], ["Cu", "3c", 0, 0.5, 0.5]], "relaxed_in": "r²SCAN", "starting_structure": "a measured one from the Crystallography Open Database", "slab": {"atoms": 28, "thickness_A": 14.8, "surface_cell": {"a": 5.19, "b": 5.19, "gamma": 60.0}}}, "ground_state": {"method": "r²SCAN", "program": "dft", "energy_above_hull_meV_per_atom": 0, "magnetic_order": "none"}, "run_times": {"this_property": ["The learned potential PET-OMat, first guess at the structure, which DFT may not use (4 atoms): 10 s on 4 vCPUs (AMD EPYC).", "The learned potential PET-OMat, screening and relaxations of candidate slabs, 3 runs (at most 112 atoms): from 25 s (1 face) to 88 s (8 faces) on 16 vCPUs (AMD EPYC), summing to 2.7 min.", "r²SCAN relaxation in a fixed cell, 4 runs (cell with vacuum, 4 steps): from 51 s (16 atoms, 100 k-points) to 5.4 min (48 atoms, 35 k-points) on 16 vCPUs, summing to 10 min.", "r²SCAN single point, 3 runs (cell with vacuum): from 20 s (28 atoms, 121 k-points) to 2.2 min (48 atoms, 88 k-points) on 16 vCPUs (AMD EPYC), summing to 3.5 min.", "r²SCAN single point, 5 runs: from 21 s (4 atoms, 4,050 k-points) to 1.9 min (16 atoms, 225 k-points, cell with vacuum) on 4 vCPUs, summing to 5.6 min.", "Together these used 4.8 vCPU-hours.", "These runs were for 4 cuts of its faces together."]}}